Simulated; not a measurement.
{"formula": "SrTiO3", "space_group": "Pm-3m", "property": "the elastic constants, and the bulk, shear and Young's moduli", "method": {"name": "small strains, starting from the crystal as relaxed in revPBE", "program": "our DFT code", "run_in": "revPBE", "as_run": ["Our DFT code strained the relaxed crystal, in revPBE."], "in_general": "The cell is strained slightly along each independent direction, its atoms are relaxed, and the elastic constants are read from the stresses, in the ground state's own method and magnetic order. The moduli are Hill's means for a dense polycrystal at 0 K. They say how a perfect crystal gives at first, and nothing of when it yields or breaks. Our DFT code, VASP or ABINIT gives the forces and stresses, and our own scripts fit the constants to them. Outside our DFT code they also relax the atoms, and they correct VASP's stress for its cutoff."}, "notes": ["Our DFT code strained the relaxed crystal, in revPBE."], "values": {"bulk_modulus_in_GPa": 160, "shear_modulus_in_GPa": 104, "Young's_modulus_in_GPa": 256}, "structure": {"cell": {"a": 3.962}, "sites": [["Sr", "1a", 0, 0, 0], ["Ti", "1b", 0.5, 0.5, 0.5], ["O", "3c", 0, 0.5, 0.5]], "relaxed_in": "revPBE", "starting_structure": "a measured one from the Crystallography Open Database"}, "notes_on_the_results": {"notes": ["Elastic constants in GPa (atoms relaxed under strains of about 1%): C₁₁ = 292, C₁₂ = 93.9, C₄₄ = 107.", "A polycrystal, by Hill's mean: bulk modulus 160 GPa, shear modulus 104 GPa, Young's modulus 256 GPa, Poisson's ratio 0.23."]}, "run_times": {"this_calculation": ["Our DFT code, revPBE relaxation in a fixed cell for the elastic constants, 2 runs (5 atoms, 250 k-points, 1 step): 2 s each on 4 vCPUs (Intel Xeon)."]}}